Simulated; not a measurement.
{"material": "β-AlIn₀.₂₅Ga₀.₇₅O₃/β-Al₀.₂₅Ga₁.₇₅O₃ on β-Al₀.₂₅Ga₁.₇₅O₃(−201)", "family": "junctions of β-Ga₂O₃'s alloys", "design": {"substrate": "beta-Al0.25Ga1.75O3", "face": "-201", "first": "beta-AlIn0.25Ga0.75O3", "second": "beta-Al0.25Ga1.75O3"}, "junction": "β-AlIn₀.₂₅Ga₀.₇₅O₃/β-Al₀.₂₅Ga₁.₇₅O₃ on β-Al₀.₂₅Ga₁.₇₅O₃(−201)", "structure": "β-gallia", "substrate": "β-Al₀.₂₅Ga₁.₇₅O₃", "face": "(−201)", "method": {"program": "dft", "version": "0.2.0 for most permittivities and relaxations of superlattices", "settings": "PAW at 520 eV. Each layer is relaxed in r²SCAN as a strained bulk crystal. Its band edges are those of a dielectric-dependent hybrid, which is PBE0 with its share of exact exchange set once to the inverse of the layer's electronic permittivity in r²SCAN. r²SCAN adds the shifts from a finer k-mesh and from spin–orbit coupling. The potentials at the atoms of an r²SCAN superlattice line up the two layers, whose middles are held while the interfaces relax, and the barriers are the mean of its two interfaces'."}, "check_against_measurements": {"summary": "The barrier for electrons was compared with 10 measured junctions of β-(Al,Ga)₂O₃ on β-Ga₂O₃ (Bhuiyan et al., 2020, 2021 and 2023; Wakabayashi et al., 2018), each a valence offset from photoemission plus measured gaps, with up to 52% Al, which was rounded to eighths. Its mean error was 0.07 eV in a value and 0.12 eV in a change between two junctions, but nine of the ten come from one laboratory and are uncertain by 0.15 to 0.2 eV, and four are on (100), which isn't offered here since its calculated value depends by up to 0.2 eV on where the alloy's cell is cut. The barrier for holes, on which the type of alignment rests, failed its check, and the face's effect, alloys with In or more Al, other substrates and the gaps are unchecked.", "properties": {"barrier for electrons": {"bar": "met", "least_change_taken_as_resolved": "0.2 eV"}}, "failed": {"barrier for holes": "an error in a change of 0.133 eV, against a bar of 0.06 and 0.125 for predicting no change"}}, "warnings": "An alloy is one small ordered cell, the interfaces are undoped, and the atoms don't vibrate. Whether a layer could be grown, or would relax its strain, separate or take another structure, is untested.", "definitions": "The barrier for electrons is the second layer's conduction edge less the first's, and that for holes is the first's valence edge less the second's. Of the four methods, the last is the result, and the only one that the check against measurements speaks of. The substrate only sets the lattice in the plane. Strain is positive under tension, against a lattice that in an alloy is interpolated linearly between calculated ones.", "barriers_from_the_first_layer_into_the_second_eV": {"r²SCAN": {"electrons": -0.43, "holes": 0.151}, "HSE06": {"electrons": -0.373, "holes": 0.129}, "dielectric-dependent hybrid": {"electrons": -0.448, "holes": -0.022}, "that hybrid with spin–orbit coupling": {"electrons": -0.449, "holes": -0.021}}, "calculated_alignment": "between straddling and staggered, as one barrier is under 0.1 eV", "layers": [{"material": "β-AlIn₀.₂₅Ga₀.₇₅O₃", "is_an_ordered_model_of_an_alloy": true, "strains_along_the_cell_vectors_in_the_plane_percent": [-0.36, 0.07], "principal_strains_in_the_plane_percent": [-0.36, 0.07], "strain_along_the_growth_percent": 0.21, "mean_bonds_A": {"In–O": 2.128, "Al–O": 1.95, "Al–O in tetrahedra": 1.795, "Ga–O in tetrahedra": 1.839}, "electronic_permittivity_r2scan": 3.4, "share_of_exact_exchange": 0.294, "orbitals_of_the_edges_r2scan": {"valence": {"O 2p": 0.98, "Al 3p": 0.007}, "conduction": {"O 2s": 0.286, "O 2p": 0.092, "In 5s": 0.165, "Al 3s": 0.137, "Al 3p": 0.008, "Ga 4s": 0.296, "Ga 4p": 0.012}}, "gap_eV": {"r²SCAN": 3.479, "HSE06": 4.586, "dielectric-dependent hybrid": 5.775, "that hybrid with spin–orbit coupling": 5.776}, "structure_before_relaxing_A": {"symbols": ["O", "O", "O", "O", "O", "O", "O", "O", "O", "O", "O", "O", "In", "Al", "Al", "Al", "Al", "Ga", "Ga", "Ga"], "cell": [[14.667511, 0.0, 0.0], [0.0, 3.023, 0.0], [3.409313, 0.0, 4.657655]], "positions": [[3.2773, 0.0, 1.010711], [10.611056, 1.5115, 1.010711], [12.997421, 0.0, 1.024684], [5.663665, 1.5115, 1.024684], [8.178554, 0.0, 1.234279], [15.512309, 1.5115, 1.234279], [9.898271, 0.0, 3.423376], [2.564515, 1.5115, 3.423376], [5.079404, 0.0, 3.632971], [12.413159, 1.5115, 3.632971], [14.799524, 0.0, 3.646944], [7.465768, 1.5115, 3.646944], [5.00741, 0.0, 0.027946], [12.341165, 1.5115, 0.027946], [13.069415, 0.0, 4.629709], [5.735659, 1.5115, 4.629709], [14.660021, 0.0, 1.793197], [7.326265, 1.5115, 1.793197], [3.416804, 0.0, 2.864458], [10.750559, 1.5115, 2.864458]]}, "structure_after_relaxing_A": {"symbols": ["O", "O", "O", "O", "O", "O", "O", "O", "O", "O", "O", "O", "In", "Al", "Al", "Al", "Al", "Ga", "Ga", "Ga"], "cell": [[14.667511, 0.0, 0.0], [0.0, 3.023, 0.0], [3.443657, 0.0, 4.663531]], "positions": [[3.074884, -0.0, 1.045335], [10.709688, 1.5115, 0.929611], [13.020958, 0.0, 0.983314], [5.737595, 1.5115, 1.197326], [8.341459, 0.0, 1.193291], [15.392276, 1.5115, 1.267355], [10.108004, 0.0, 3.342631], [2.498035, 1.5115, 3.461839], [4.959468, -0.0, 3.77252], [12.562262, 1.5115, 3.68121], [14.832997, -0.0, 3.612725], [7.305285, 1.5115, 3.617268], [5.000102, -0.0, -0.011568], [12.351181, 1.5115, -0.011784], [13.214398, 0.0, 4.623043], [5.598879, 1.5115, 4.700413], [14.617996, -0.0, 1.799239], [7.452319, 1.5115, 1.763766], [3.355298, -0.0, 2.891788], [10.978597, 1.5115, 2.775993]]}}, {"material": "β-Al₀.₂₅Ga₁.₇₅O₃", "is_an_ordered_model_of_an_alloy": true, "strains_along_the_cell_vectors_in_the_plane_percent": [0.0, 0.0], "principal_strains_in_the_plane_percent": [0.0, 0.0], "strain_along_the_growth_percent": -0.02, "mean_bonds_A": {"Al–O": 1.944, "Ga–O": 1.994, "Ga–O in tetrahedra": 1.844}, "electronic_permittivity_r2scan": 3.66, "share_of_exact_exchange": 0.273, "orbitals_of_the_edges_r2scan": {"valence": {"O 2p": 0.985, "Ga 4p": 0.006, "Ga 3d": 0.006}, "conduction": {"O 2s": 0.314, "O 2p": 0.026, "Al 3s": 0.04, "Ga 4s": 0.607, "Ga 4p": 0.013}}, "gap_eV": {"r²SCAN": 3.2, "HSE06": 4.341, "dielectric-dependent hybrid": 5.305, "that hybrid with spin–orbit coupling": 5.306}, "structure_before_relaxing_A": {"symbols": ["O", "O", "O", "O", "O", "O", "O", "O", "O", "O", "O", "O", "Al", "Ga", "Ga", "Ga", "Ga", "Ga", "Ga", "Ga"], "cell": [[14.667511, 0.0, 0.0], [0.0, 3.023, 0.0], [3.412467, 0.0, 4.671327]], "positions": [[3.277985, 0.0, 1.013678], [10.61174, 1.5115, 1.013678], [12.998115, 0.0, 1.027692], [5.664359, 1.5115, 1.027692], [8.179389, 0.0, 1.237902], [15.513145, 1.5115, 1.237902], [9.900589, 0.0, 3.433425], [2.566833, 1.5115, 3.433425], [5.081864, 0.0, 3.643635], [12.415619, 1.5115, 3.643635], [14.801993, 0.0, 3.657649], [7.468238, 1.5115, 3.657649], [5.007429, 0.0, 0.028028], [12.341184, 1.5115, 0.028028], [13.07255, 0.0, 4.643299], [5.738794, 1.5115, 4.643299], [14.661235, 0.0, 1.798461], [7.327479, 1.5115, 1.798461], [3.418743, 0.0, 2.872866], [10.752499, 1.5115, 2.872866]]}, "structure_after_relaxing_A": {"symbols": ["O", "O", "O", "O", "O", "O", "O", "O", "O", "O", "O", "O", "Al", "Ga", "Ga", "Ga", "Ga", "Ga", "Ga", "Ga"], "cell": [[14.667511, 0.0, 0.0], [0.0, 3.023, 0.0], [3.418365, 0.0, 4.670332]], "positions": [[3.348426, 0.0, 0.992614], [10.602073, 1.5115, 1.027142], [13.016081, 0.0, 1.026206], [5.652694, 1.5115, 0.965812], [8.155614, -0.0, 1.240711], [15.542007, 1.5115, 1.22541], [9.848646, -0.0, 3.478778], [2.58586, 1.5115, 3.43336], [5.116913, 0.0, 3.625175], [12.385878, 1.5115, 3.645268], [14.798627, 0.0, 3.661733], [7.510431, 1.5115, 3.672366], [5.010356, -0.0, 0.008411], [12.346613, 1.5115, 0.019455], [13.047528, -0.0, 4.664963], [5.772477, 1.5115, 4.653606], [14.671639, 0.0, 1.803417], [7.281745, 1.5115, 1.811604], [3.452459, 0.0, 2.855527], [10.712692, 1.5115, 2.891764]]}}], "superlattice": {"thicknesses_A": {"β-Al₀.₂₅Ga₁.₇₅O₃": 14.0, "β-AlIn₀.₂₅Ga₀.₇₅O₃": 14.0}, "atoms_held": [1, 4, 7, 10, 13, 16, 19, 22, 25, 28, 31, 34, 37, 40, 43, 46, 49, 52, 55, 58, 61, 64, 67, 70, 73, 76, 79, 82, 85, 88, 91, 94, 97, 100, 103, 106, 109, 112, 115, 118], "structure_before_relaxing_A": {"symbols": ["O", "O", "O", "O", "O", "O", "O", "O", "O", "O", "O", "O", "O", "O", "O", "O", "O", "O", "O", "O", "O", "O", "O", "O", "O", "O", "O", "O", "O", "O", "O", "O", "O", "O", "O", "O", "Al", "Al", "Al", "Ga", "Ga", "Ga", "Ga", "Ga", "Ga", "Ga", "Ga", "Ga", "Ga", "Ga", "Ga", "Ga", "Ga", "Ga", "Ga", "Ga", "Ga", "Ga", "Ga", "Ga", "O", "O", "O", "O", "O", "O", "O", "O", "O", "O", "O", "O", "O", "O", "O", "O", "O", "O", "O", "O", "O", "O", "O", "O", "O", "O", "O", "O", "O", "O", "O", "O", "O", "O", "O", "O", "In", "In", "In", "Al", "Al", "Al", "Al", "Al", "Al", "Al", "Al", "Al", "Al", "Al", "Al", "Ga", "Ga", "Ga", "Ga", "Ga", "Ga", "Ga", "Ga", "Ga"], "cell": [[14.667511, 0.0, 0.0], [0.0, 3.023, 0.0], [5.918555, 0.0, 28.001589]], "positions": [[3.348426, 0.0, 0.992614], [6.766791, 0.0, 5.662946], [10.185156, 0.0, 10.333278], [10.602073, 1.5115, 1.027142], [14.020438, 1.5115, 5.697474], [2.771292, 1.5115, 10.367806], [13.016081, 0.0, 1.026206], [1.766935, 0.0, 5.696538], [5.1853, 0.0, 10.36687], [5.652694, 1.5115, 0.965812], [9.071059, 1.5115, 5.636144], [12.489424, 1.5115, 10.306476], [8.155614, 0.0, 1.240711], [11.573979, 0.0, 5.911043], [14.992344, 0.0, 10.581375], [0.874496, 1.5115, 1.22541], [4.292861, 1.5115, 5.895742], [7.711226, 1.5115, 10.566074], [9.848646, 0.0, 3.478778], [13.267011, 0.0, 8.14911], [16.685376, 0.0, 12.819442], [2.58586, 1.5115, 3.43336], [6.004225, 1.5115, 8.103692], [9.42259, 1.5115, 12.774024], [5.116913, 0.0, 3.625175], [8.535278, 0.0, 8.295507], [11.953643, 0.0, 12.965839], [12.385878, 1.5115, 3.645268], [15.804243, 1.5115, 8.3156], [4.555097, 1.5115, 12.985932], [14.798627, 0.0, 3.661733], [3.549481, 0.0, 8.332065], [6.967846, 0.0, 13.002397], [7.510431, 1.5115, 3.672366], [10.928796, 1.5115, 8.342698], [14.347161, 1.5115, 13.01303], [5.010356, 0.0, 0.008411], [8.428721, 0.0, 4.678743], [11.847086, 0.0, 9.349075], [12.346613, 1.5115, 0.019455], [1.097467, 1.5115, 4.689787], [4.515832, 1.5115, 9.360119], [13.047528, 0.0, 4.664963], [16.465893, 0.0, 9.335295], [5.216747, 0.0, 14.005627], [5.772477, 1.5115, 4.653606], [9.190842, 1.5115, 9.323938], [12.609207, 1.5115, 13.99427], [14.671639, 0.0, 1.803417], [3.422493, 0.0, 6.473749], [6.840858, 0.0, 11.144081], [7.281745, 1.5115, 1.811604], [10.70011, 1.5115, 6.481936], [14.118475, 1.5115, 11.152268], [3.452459, 0.0, 2.855527], [6.870824, 0.0, 7.525859], [10.289189, 0.0, 12.196191], [10.712692, 1.5115, 2.891764], [14.131057, 1.5115, 7.562096], [2.881911, 1.5115, 12.232428], [13.329979, 0.0, 15.056331], [16.773636, 0.0, 19.719862], [5.549782, 0.0, 24.383393], [6.297272, 1.5115, 14.940607], [9.740929, 1.5115, 19.604138], [13.184586, 1.5115, 24.267669], [8.608542, 0.0, 14.99431], [12.052199, 0.0, 19.657841], [15.495856, 0.0, 24.321372], [15.99269, 1.5115, 15.208322], [4.768836, 1.5115, 19.871853], [8.212493, 1.5115, 24.535384], [3.929043, 0.0, 15.204287], [7.3727, 0.0, 19.867818], [10.816357, 0.0, 24.531349], [10.97986, 1.5115, 15.278351], [14.423517, 1.5115, 19.941882], [17.867174, 1.5115, 24.605413], [5.695588, 0.0, 17.353627], [9.139245, 0.0, 22.017158], [12.582902, 0.0, 26.680689], [12.75313, 1.5115, 17.472835], [16.196787, 1.5115, 22.136366], [19.640444, 1.5115, 26.799897], [15.214563, 0.0, 17.783516], [18.65822, 0.0, 22.447047], [7.434366, 0.0, 27.110578], [8.149846, 1.5115, 17.692206], [11.593503, 1.5115, 22.355737], [15.03716, 1.5115, 27.019268], [10.420581, 0.0, 17.623721], [13.864238, 0.0, 22.287252], [17.307895, 0.0, 26.950783], [17.56038, 1.5115, 17.628264], [6.336526, 1.5115, 22.291795], [9.780183, 1.5115, 26.955326], [15.255197, 0.0, 13.999428], [4.031343, 0.0, 18.662959], [7.475, 0.0, 23.32649], [7.938765, 1.5115, 13.999212], [11.382422, 1.5115, 18.662743], [14.826079, 1.5115, 23.326274], [8.801982, 0.0, 18.634039], [12.245639, 0.0, 23.29757], [15.689296, 0.0, 27.961101], [15.853974, 1.5115, 18.711409], [19.297631, 1.5115, 23.37494], [2.155222, 1.5115, 0.036882], [10.20558, 0.0, 15.810235], [13.649237, 0.0, 20.473766], [17.092894, 0.0, 25.137297], [17.707414, 1.5115, 15.774762], [6.48356, 1.5115, 20.438293], [9.927217, 1.5115, 25.101824], [13.610393, 0.0, 16.902784], [17.05405, 0.0, 21.566315], [5.830196, 0.0, 26.229846], [6.566181, 1.5115, 16.786989], [10.009838, 1.5115, 21.45052], [13.453495, 1.5115, 26.114051]]}, "structure_after_relaxing_A": {"symbols": ["O", "O", "O", "O", "O", "O", "O", "O", "O", "O", "O", "O", "O", "O", "O", "O", "O", "O", "O", "O", "O", "O", "O", "O", "O", "O", "O", "O", "O", "O", "O", "O", "O", "O", "O", "O", "Al", "Al", "Al", "Ga", "Ga", "Ga", "Ga", "Ga", "Ga", "Ga", "Ga", "Ga", "Ga", "Ga", "Ga", "Ga", "Ga", "Ga", "Ga", "Ga", "Ga", "Ga", "Ga", "Ga", "O", "O", "O", "O", "O", "O", "O", "O", "O", "O", "O", "O", "O", "O", "O", "O", "O", "O", "O", "O", "O", "O", "O", "O", "O", "O", "O", "O", "O", "O", "O", "O", "O", "O", "O", "O", "In", "In", "In", "Al", "Al", "Al", "Al", "Al", "Al", "Al", "Al", "Al", "Al", "Al", "Al", "Ga", "Ga", "Ga", "Ga", "Ga", "Ga", "Ga", "Ga", "Ga"], "cell": [[14.667511, 0.0, 0.0], [0.0, 3.023, 0.0], [5.918555, 0.0, 28.001589]], "positions": [[3.312203, -0.0, 0.960532], [6.766791, 0.0, 5.662946], [10.168342, -0.0, 10.331055], [10.546851, 1.5115, 0.986949], [14.020438, 1.5115, 5.697474], [2.79368, 1.5115, 10.318284], [12.985221, -0.0, 1.015615], [1.766935, 0.0, 5.696538], [5.174461, -0.0, 10.388644], [5.673883, 1.5115, 0.963116], [9.071059, 1.5115, 5.636144], [12.458394, 1.5115, 10.278698], [8.205591, 0.0, 1.191733], [11.573979, 0.0, 5.911043], [15.008532, 0.0, 10.601251], [0.910624, 1.5115, 1.201589], [4.292861, 1.5115, 5.895742], [7.696256, 1.5115, 10.5474], [9.844587, 0.0, 3.466304], [13.267011, 0.0, 8.14911], [16.94069, 0.0, 12.729753], [2.585255, 1.5115, 3.432412], [6.004225, 1.5115, 8.103692], [9.356737, 1.5115, 12.775214], [5.099076, -0.0, 3.616881], [8.535278, 0.0, 8.295507], [11.815847, -0.0, 13.03133], [12.366541, 1.5115, 3.639208], [15.804243, 1.5115, 8.3156], [4.732743, 1.5115, 12.971765], [14.791511, -0.0, 3.640184], [3.549481, 0.0, 8.332065], [7.093589, 0.0, 13.009413], [7.509954, 1.5115, 3.653925], [10.928796, 1.5115, 8.342698], [14.131662, 1.5115, 12.930156], [5.004949, -0.0, 0.018622], [8.428721, 0.0, 4.678743], [11.824657, 0.0, 9.325416], [12.288494, 1.5115, -0.001217], [1.097467, 1.5115, 4.689787], [4.524267, 1.5115, 9.33122], [13.044232, 0.0, 4.641898], [16.465893, 0.0, 9.335295], [5.361208, 0.0, 14.003829], [5.763175, 1.5115, 4.630092], [9.190842, 1.5115, 9.323938], [12.425613, 1.5115, 14.066117], [14.676127, -0.0, 1.759398], [3.422493, 0.0, 6.473749], [6.84508, -0.0, 11.161941], [7.32803, 1.5115, 1.777785], [10.70011, 1.5115, 6.481936], [14.082508, 1.5115, 11.082314], [3.434443, 0.0, 2.828018], [6.870824, 0.0, 7.525859], [10.207156, -0.0, 12.191451], [10.701832, 1.5115, 2.857888], [14.131057, 1.5115, 7.562096], [3.107568, 1.5115, 12.139704], [13.366625, 0.0, 15.088996], [16.773636, 0.0, 19.719862], [5.568827, 0.0, 24.389648], [6.357543, 1.5115, 14.982092], [9.740929, 1.5115, 19.604138], [13.1682, 1.5115, 24.316702], [8.645841, 0.0, 15.003411], [12.052199, 0.0, 19.657841], [15.506029, 0.0, 24.301098], [15.946364, 1.5115, 15.208846], [4.768836, 1.5115, 19.871853], [8.249958, 1.5115, 24.562294], [3.873586, -0.0, 15.259755], [7.3727, 0.0, 19.867818], [10.811896, -0.0, 24.514865], [10.950835, 1.5115, 15.319011], [14.423517, 1.5115, 19.941882], [17.877279, 1.5115, 24.623668], [5.6996, 0.0, 17.369442], [9.139245, 0.0, 22.017158], [12.340877, -0.0, 26.781331], [12.753729, 1.5115, 17.475776], [16.196787, 1.5115, 22.136366], [19.710946, 1.5115, 26.806836], [15.227728, 0.0, 17.795608], [18.65822, 0.0, 22.447047], [7.569025, 0.0, 27.05903], [8.169179, 1.5115, 17.698155], [11.593503, 1.5115, 22.355737], [14.873516, 1.5115, 27.033959], [10.428694, -0.0, 17.647513], [13.864238, 0.0, 22.287252], [17.181925, -0.0, 26.947151], [17.546636, 1.5115, 17.650296], [6.336526, 1.5115, 22.291795], [9.980689, 1.5115, 27.029276], [15.247379, 0.0, 13.971573], [4.031343, 0.0, 18.662959], [7.494285, -0.0, 23.348348], [8.002479, 1.5115, 14.020619], [11.382422, 1.5115, 18.662743], [14.826571, 1.5115, 23.354064], [8.809118, -0.0, 18.656401], [12.245639, 0.0, 23.29757], [15.542398, -0.0, 27.971996], [15.861246, 1.5115, 18.731737], [19.297631, 1.5115, 23.37494], [2.338221, 1.5115, -0.035098], [10.202447, -0.0, 15.855079], [13.649237, 0.0, 20.473766], [17.08134, -0.0, 25.127658], [17.643662, 1.5115, 15.80451], [6.48356, 1.5115, 20.438293], [9.970224, 1.5115, 25.158455], [13.626998, -0.0, 16.931556], [17.05405, 0.0, 21.566315], [5.91253, 0.0, 26.236784], [6.575172, 1.5115, 16.824029], [10.009838, 1.5115, 21.45052], [13.240761, 1.5115, 26.204169]]}}, "run_times": ["r²SCAN relaxation of a strained layer in the DFT code, 2 runs (20 atoms): 23 to 26 s each on 16 vCPUs (AMD EPYC).", "r²SCAN bands and permittivity of a strained layer in the DFT code, 2 runs (20 atoms): 132 to 170 s each on 16 vCPUs (AMD EPYC).", "r²SCAN, HSE06, dielectric-dependent hybrid and spin–orbit levels of a strained layer in the DFT code, 2 runs (20 atoms): 40 to 83 s each on 16 vCPUs (AMD EPYC).", "r²SCAN relaxation of the superlattice (120 atoms): 342 s on 16 vCPUs (AMD EPYC)."]}